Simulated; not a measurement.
{"formula": "Pb2Cl3F", "space_group": "C2/m", "property": "refractive index and optical absorption", "method": {"name": "r²SCAN+rVV10 by independent particles, moved to HSE06's gap, without excitons, local fields, phonons or spin–orbit coupling", "program": "dft", "known_error": "In our tests on 54 crystals with direct gaps over 1.2 eV, it missed the refractive index measured below the gap by 3% on average, while Abbe numbers were about a quarter too high, and absorption near the edge was often only half the measured."}, "notes": ["If p, d or f levels of Pb form a band edge, spin–orbit coupling mixes them, which can brighten a weak or forbidden transition, though not one that parity forbids, and can shrink the spread between polarisations.", "The onsets share the error of HSE06's gap. In our tests on ten halides of Tl or Pb, HSE06 without spin–orbit coupling missed the measured gap by 0.3 eV on average, either way.", "In our tests on five halides of Tl or Pb, HSE06's gap with the coupling was 0.4 to 1.0 eV narrower than the measured one.", "Coordinates of k are in the reciprocal axes of the conventional cell.", "The remaining notes are on the crystal's structure and ground state.", "Without spin–orbit coupling, the gap in r²SCAN+rVV10 of a halide of Tl or Pb is typically about 10% too narrow.", "With spin–orbit coupling a gap in r²SCAN+rVV10 is usually too narrow, so it needn't be nearer the real one than the gap without."], "caution": "Some of these results are doubtful; see the notes after them.", "structure": {"cell": {"a": 15.805, "b": 4.272, "c": 10.472, "beta": 114.34}, "sites": [["Pb", "4i", 0.1051, 0, 0.4332], ["Pb", "4i", 0.3634, 0, 0.1785], ["Cl", "4i", 0.1559, 0, 1.0093], ["Cl", "4i", 0.2775, 0, 0.3833], ["Cl", "4i", 0.4447, 0, 0.7698], ["F", "4i", 0.0664, 0, 0.6492]], "relaxed_in": "r²SCAN+rVV10", "starting_structure": "a calculated one from the Alexandria database"}, "values": {"refractive_index_at_long_wavelengths": 1.99, "electronic_permittivity": 3.96, "refractive_index_at_589_nm": 2.05, "refractive_index_at_589_nm_by_polarisation": {"along c": 2.03, "perpendicular to the bc plane": 2.06, "along b": 2.06}, "birefringence_at_long_wavelengths": 0.022, "birefringence_at_589_nm": 0.022, "abbe_number": 24, "onset_of_direct_absorption_at_1_per_μm_eV": 4.38, "onset_above_band_gap_eV": 0.29, "onset_of_direct_absorption_at_10_per_μm_eV": 5.11, "direct_absorption_at_589_nm_per_μm": 0, "efficiency_of_an_ideal_solar_cell_0.5_μm_thick_by_direct_absorption_percent": 0.0}, "ground_state": {"method": "r²SCAN+rVV10", "program": "dft", "energy_above_hull_meV_per_atom": 100, "magnetic_order": "none"}, "notes_on_the_results": {"notes": ["Every transition is moved up by 0.70 eV, which makes the least direct gap 4.21 eV, as in HSE06. The band gap in HSE06 is 4.09 eV, and without phonons nothing is absorbed between the two.", "The transition across r²SCAN+rVV10's least direct gap, at the zone-boundary point k = (1, 0, −0.5), is forbidden or nearly so: its Kane energy 2|p|²/m is under 0.01 eV. The first transition at that point whose mean Kane energy is 1 eV or more lies 0.61 eV higher.", "Some polarisation reaches 1 per μm at 4.34 eV, and at 4.58 eV all of them do, a spread of 0.24 eV. The first polarisation lies at 28° from c and the last at 47° from a, 84° apart.", "Up to 11 eV, the mean ε₂, smoothed by 0.1 eV, has a peak of 9.2 at 6.7 eV.", "Spin–orbit coupling, which is left out, narrows the least direct gap by 0.34 eV, and may move the onsets by as much."]}, "run_times": {"this_property": ["HSE06 single point with band energies (12 atoms, 24 k-points, bands at 5 k-points): 19 s on 16 vCPUs (Intel Xeon).", "r²SCAN+rVV10 single point with independent-particle optics (12 atoms, 54 k-points, 114 bands, k·p interpolation between the k-points): 61 s on 4 vCPUs (Intel Xeon).", "r²SCAN+rVV10 single point with independent-particle optics (12 atoms, 54 k-points, 1 k-point for the optics, 29 empty bands): 38 s on 4 vCPUs (Intel Xeon).", "Together these used 12 vCPU-minutes."]}}